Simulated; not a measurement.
{"step": "H in the O vacancy → the vacancy + H on a nearby anion, in a cell of charge +1", "site": "a vacancy of O", "place": "0.4 Å into the amorphous Al₂O₃ from interface 1, the upper (001) face of Ge under Al₂O₃", "stack": "Al₂O₃ on Ge(001)", "series": ["the reactions of one O vacancy (at O97, a vacancy of O) in a stack of Al₂O₃ on Ge(001), by the reagent", "the step H in the O vacancy → the vacancy + H on a nearby anion, in a cell of charge +1, at the O vacancy of amorphous Al₂O₃ in a stack of Al₂O₃ on Ge(001), by its depth at interface 1, the upper (001) face of Ge under Al₂O₃"], "model": "The clean cell has 242 atoms and is 11.4 × 11.4 Å in the plane. It repeats 17 Å of Ge and 13 Å of amorphous Al₂O₃, with no vacuum. The cell is a periodic stack of 17 Å of Ge(001), at its own r²SCAN lattice in the plane, and 13 Å of amorphous Al₂O₃, of about 3.1 g/cm³. The channel's two faces have 25 Ge–O and 4 Ge–H bonds, and 2 Ge–Ge between their own atoms. The film has just enough oxygen to close every shell. The learned potentials NEP89 and PET-MAD melted the film and cooled it over about 140 ps, with restraints that kept the faces' chosen bonds, the layers and a small dipole, and kept it from crystallising. It was chosen from several such quenches for a clean gap and a weak field in the channel, in r²SCAN. r²SCAN made and undid 12 defects in it, to let it settle, and relaxed its atoms and its period. A real interface has many local structures, and this is only one model. ", "method": "Plane-wave PAW DFT in our DFT code, with waves that fade out about a cutoff of 510 eV and end at 561, the one k-point (¼, ¼, ¼) and 0.01 eV of Gaussian smearing. A model of springs sketched routes for this step, with its possible partners and the sides from which they meet. A learned potential followed those, and proposed 4 routes. The meta-GGA r²SCAN took a single point at each one's top, and relaxed the ends of the lowest 2, with all atoms free in a fixed lattice. It ran a climbing-image nudged elastic band of five inner images on 1 of them. That path dipped under an end, so it was run again from the dip. The screened hybrid HSE06 then relaxed that route's ends and band again. The values in the double range-separated hybrid HISS are single points on HSE06's structures. A charge's periodic images are removed by this study's own solution of Komsa and Pasquarello's model for layered dielectrics. A band edge is the bulk's in the same functional, lined up by the potential in its layer. Every functional's start, top and end were solved with a search for lower electronic states. This is one step at one site of one model, and another mechanism can be lower. The energies have no vibrations, tunnelling or temperature.", "known_errors": "Against 10 measured activation energies of H₂'s reaction with dangling bonds and of the H's loss, with zero-point terms, HSE06 was 0.35 eV off on average (16% of their size). That missed our marks, but beat predicting no change between like cases. The others' mean misses were: HISS 0.36 eV (17%), r²SCAN 0.39 eV (18%). At the Si and Ge of a channel, its barriers counted from H₂ in the gas were on average 0.33 eV too low (21%), and its energies to free an H atom 0.48 eV too high (18%). Some of the measured barriers count from H₂ dissolved in the oxide, which could move that first error by 0.1 eV (6%) either way. Those are all in Si, SiGe, SiC or SiO₂, and no other material's, passivant's or step's energy was checked. In 162 cases drawn at random, a wider search from another seed found a top over 0.1 eV lower in r²SCAN for 11, by up to 1.05 eV (65% of its barrier). In 124 cases, VASP's r²SCAN barrier on the same structures differed by 0.01 eV on average (0.9%).", "notes": ["In HSE06 and r²SCAN the program warned that an end may lie above its minimum, which would make the barrier from it too low.", "In HSE06 and r²SCAN an atom over 5 Å away moves by over 0.4 Å between the ends, so the energies may include a change in the stack itself.", "In HSE06 the path passes a well of at least 0.85 eV, so it is more than one step, and only one of its tops was climbed.", "In HSE06 the path dips at least 0.85 eV under its end on that side of the top, so the barrier from that dip is higher.", "In r²SCAN another route's end, with the products placed otherwise, lies 0.42 eV under this one's, so the barrier from there is that much higher.", "HSE06's band came to another top than r²SCAN's, with an atom over 0.7 Å away. So their barriers differ by the route as well as by the functional, and the top's vibrations aren't those of HSE06's.", "An H lies between its bonds at only one of HSE06's and r²SCAN's tops. So r²SCAN's zero-point terms may not suit the hybrids' barriers, and neither the hybrids' rates nor an isotope ratio is given."], "conventions": "The reaction energy is the end's less the start's. Each is this route's own local minimum, with the reactants or the products side by side, and their lowest form can lie well under it. Atoms keep their numbers in the clean stack, but for added ones and the site's own H, which follow those, and z runs across the layers. Each near atom is given in one periodic image, so a bond may cross the cell's edge. An IAO charge is an atom's charge in our DFT code's intrinsic atomic orbitals. This thin cell's gap is wider than the bulk's, so it can hold a carrier on atoms that it would leave in a thick layer.", "bonds_in_HSE06": {"broken": ["Ge89–H243", "Ge90–O131", "O220–Al229"], "formed": ["Ge89–Ge90", "O101–H243", "Al120–O207", "Al123–O220", "O131–Al153"]}, "barrier_eV": {"HSE06": 1.4, "HISS": 1.69, "r²SCAN": 2.08}, "reverse_barrier_eV": {"HSE06": 0.61, "HISS": 0.64, "r²SCAN": 1.27}, "reaction_energy_eV": {"HSE06": 0.79, "HISS": 1.05, "r²SCAN": 0.81}, "agreement_of_the_functionals": {"all_give_the_reaction_energy_one_sign": true}, "paths": {"HSE06": {"distance_along_it_angstrom": [0.0, 1.44, 3.3, 4.91, 6.82, 9.13, 11.02], "uncorrected_energy_eV": [0.0, 0.3, 0.45, 1.38, 0.74, -0.14, 0.71], "lengths_angstrom": {"Ge89–Ge90": [4.22, 4.05, 4.08, 3.83, 3.71, 2.61, 2.64], "Ge89–H243": [1.52, 1.69, 3.01, 4.16, 4.79, 5.11, 4.07], "Ge90–O131": [1.77, 1.76, 1.76, 1.91, 2.01, 3.75, 4.13], "O101–H243": [2.05, 1.34, 0.97, 1.23, 2.65, 2.32, 0.98], "Al120–O207": [3.12, 3.13, 3.12, 3.09, 3.08, 2.72, 2.08], "Al123–O220": [2.67, 2.67, 2.71, 2.67, 2.76, 2.39, 2.08], "O131–Al153": [3.56, 3.66, 3.66, 3.4, 3.06, 2.11, 1.8], "O146–H243": [4.56, 3.79, 2.84, 2.94, 3.68, 3.89, 2.72], "O220–Al229": [1.99, 1.85, 1.83, 1.84, 1.96, 2.12, 2.35], "Al237–H243": [3.3, 2.59, 2.34, 2.4, 3.57, 3.64, 2.4]}}, "r²SCAN": {"distance_along_it_angstrom": [0.0, 1.35, 2.57, 4.22, 5.57, 6.99, 8.82], "uncorrected_energy_eV": [0.0, -0.03, 0.35, 0.42, 0.63, 2.02, 0.73], "lengths_angstrom": {"Ge89–Ge90": [4.22, 4.26, 4.11, 3.93, 3.84, 3.48, 2.65], "Ge89–H243": [1.52, 1.52, 2.18, 3.51, 3.65, 3.89, 4.09], "Ge90–O131": [1.77, 1.78, 1.75, 1.76, 1.77, 2.64, 4.1], "O101–H243": [2.07, 1.89, 1.0, 0.98, 0.99, 1.01, 0.99], "Al120–O207": [3.11, 3.12, 3.12, 3.1, 3.0, 2.49, 2.1], "Al123–O220": [2.67, 2.69, 2.7, 2.68, 2.64, 2.44, 2.11], "O131–Al153": [3.52, 3.65, 3.68, 3.55, 3.25, 1.96, 1.81], "O146–H243": [4.58, 4.18, 3.34, 2.66, 2.61, 2.63, 2.73], "O220–Al229": [2.0, 1.85, 1.84, 1.86, 2.01, 2.08, 2.31], "Al237–H243": [3.32, 2.97, 2.36, 2.35, 2.37, 2.48, 2.42]}}}, "hydrogen's_vibrations_in_r²SCAN": {"moving_atoms_with_all_others_held": ["H243"], "harmonic_modes_per_cm": {"start": [526, 691, 2164], "top": [789, 1153, 2889], "end": [557, 1062, 3304]}, "note": "The top's unstable mode needs atoms that are held here, so it isn't among these, and the top's zero-point term keeps a mode too many.", "zero_point_energy_to_add_eV": {"barrier": {"H": 0.09, "D": 0.064}, "reverse_barrier": {"H": -0.006, "D": -0.004}, "reaction_energy": {"H": 0.096, "D": 0.068}}}, "rates": {"about": "Estimates as (kT/h) exp(−barrier/kT), with any zero-point term above, and with no entropy or tunnelling. They are for atoms that already lie as at that end, so the supply of a reactant isn't in them. A barrier under 0.15 eV has none, nor has a path with no top between its ends, or an end that is held or that lies over a dip. The isotope ratio is from the harmonic partition functions of the modes above. An error of 0.1 eV is a factor of 18 at 125 °C, and of 6 at 400 °C.", "forward at 125 °C": {"log10_per_second": {"r²SCAN": -14.5}}, "forward at 400 °C": {"log10_per_second": {"r²SCAN": -3.1}}, "reverse at 125 °C": {"log10_per_second": {"r²SCAN": -3.1}}, "reverse at 400 °C": {"log10_per_second": {"r²SCAN": 3.7}}}, "electrons_in_HSE06": {"gap of Ge, eV": 0.67, "start": {"iao_charges": {"H243": -0.07, "Ge90": 0.95, "Al237": 1.36, "Ge89": 0.63, "O146": -0.91}}, "top": {"iao_charges": {"H243": 0.39, "Ge90": 0.8, "Al237": 1.36, "Ge89": 0.47, "O146": -0.91}}, "end": {"iao_charges": {"H243": 0.44, "Ge90": 0.34, "Al237": 1.38, "Ge89": 0.58, "O146": -0.92}}}, "ends_in_HSE06": {"start": [{"atom": "H243", "bonds_angstrom": {"Ge89": 1.522}}, {"atom": "Ge90", "bonds_angstrom": {"O101": 1.741, "O131": 1.769, "Ge82": 2.438, "Ge81": 2.484}, "bond_angles_degrees": [103.1, 104.7, 105.3, 106.1, 117.1, 121.3]}, {"atom": "Al237", "bonds_angstrom": {"O101": 1.682, "O223": 1.755, "O146": 1.757, "O198": 1.848}, "bond_angles_degrees": [92.5, 96.2, 105.9, 115.6, 115.8, 124.8]}, {"atom": "Ge89", "bonds_angstrom": {"H243": 1.522, "O100": 1.735, "Ge83": 2.428, "Ge86": 2.514}, "bond_angles_degrees": [97.2, 98.5, 102.6, 107.0, 119.3, 126.5]}, {"atom": "O146", "bonds_angstrom": {"Al241": 1.756, "Al237": 1.757, "Al175": 1.884}, "bond_angles_degrees": [90.2, 111.6, 155.6]}], "end": [{"atom": "H243", "bonds_angstrom": {"O101": 0.979}}, {"atom": "Ge90", "bonds_angstrom": {"O101": 1.911, "Ge82": 2.469, "Ge81": 2.522, "Ge89": 2.637}, "bond_angles_degrees": [99.4, 103.9, 109.3, 111.8, 115.9, 116.6]}, {"atom": "Al237", "bonds_angstrom": {"O146": 1.727, "O223": 1.737, "O101": 1.782, "O198": 1.821}, "bond_angles_degrees": [95.7, 100.6, 101.6, 110.9, 112.4, 130.5]}, {"atom": "Ge89", "bonds_angstrom": {"O100": 1.749, "Ge83": 2.458, "Ge86": 2.526, "Ge90": 2.637}, "bond_angles_degrees": [95.5, 97.1, 103.5, 114.1, 116.5, 124.9]}, {"atom": "O146", "bonds_angstrom": {"Al237": 1.727, "Al241": 1.766, "Al175": 1.889}, "bond_angles_degrees": [88.4, 112.3, 153.9]}]}, "near_atoms_in_HSE06_angstrom": {"start": {"H243": [-2.16, -1.97, -1.42], "O131": [0.91, 1.0, -0.9], "O101": [-1.39, -0.45, -0.28], "Ge90": [-0.41, 0.07, -1.63], "Al209": [1.37, 1.63, 0.65], "Al237": [-2.2, 0.29, 0.99], "O236": [0.43, 1.78, 2.05], "O146": [-1.46, 0.12, 2.57], "O189": [2.02, -1.74, 1.08], "O198": [-2.09, 2.14, 1.04], "O207": [2.66, 0.95, 1.69], "Al175": [-1.2, 1.99, 2.65], "Al153": [3.27, -0.62, 1.22], "Ge82": [0.76, -1.53, -3.04], "H104": [2.34, -3.16, -0.59], "Ge81": [-1.96, 1.31, -3.13], "O223": [-3.93, 0.19, 1.26], "Ge89": [-3.25, -3.04, -1.47], "O187": [0.74, 0.26, 4.25], "Al241": [-1.15, -0.64, 4.12], "H102": [-4.15, 2.14, -0.8], "O214": [-0.38, -2.33, 4.19], "O178": [-2.87, 2.12, 3.5], "Al161": [-4.15, 1.68, 2.37], "O100": [-3.48, -3.61, 0.16], "O220": [2.44, -2.6, 3.9], "O217": [-2.9, -1.15, 4.55], "Ge83": [-2.23, -4.51, -3.11], "O205": [-1.26, 0.23, 5.71], "Ge86": [-4.91, -1.75, -2.84], "Al120": [4.58, 0.08, 3.98], "Al229": [4.41, -2.68, 3.65], "Al123": [2.92, -4.72, 5.45]}, "top, those over 0.1 Å from the start": {"H243": [0.0, 0.0, 0.0], "O131": [0.81, 0.68, -0.61], "O101": [-1.13, -0.46, -0.19], "Ge90": [-0.51, 0.09, -1.85], "Al209": [1.48, 1.64, 0.7], "O189": [2.09, -1.88, 1.06], "O198": [-1.99, 2.1, 0.99], "O207": [2.72, 0.87, 1.7], "Al153": [3.29, -0.73, 1.24], "Ge82": [0.76, -1.5, -3.19], "H104": [2.11, -3.17, -0.71], "Ge81": [-2.11, 1.42, -3.2], "O223": [-3.91, 0.23, 1.17], "Ge89": [-2.95, -2.76, -1.03], "O100": [-3.26, -4.0, 0.16], "O220": [2.39, -2.75, 3.85], "Ge83": [-2.33, -4.25, -3.01], "Ge86": [-4.86, -1.84, -2.78], "Al229": [4.22, -2.74, 3.72]}, "end, those over 0.1 Å from the start": {"H243": [-0.14, -0.83, 0.33], "O131": [2.25, 0.29, -0.26], "O101": [-0.99, -0.53, -0.04], "Ge90": [-1.33, -0.96, -1.87], "Al209": [1.82, 1.51, 0.86], "O236": [0.6, 1.73, 2.05], "O146": [-1.35, 0.13, 2.57], "O189": [1.86, -1.76, 1.36], "O198": [-1.97, 2.11, 0.96], "O207": [2.94, 0.91, 2.17], "Al175": [-1.06, 2.0, 2.58], "Al153": [3.12, -0.64, 1.02], "H104": [2.3, -2.87, -0.45], "Ge81": [-2.12, 1.1, -3.09], "O223": [-3.85, 0.14, 1.21], "Ge89": [-3.13, -2.86, -1.54], "O187": [0.67, 0.34, 4.34], "O178": [-2.83, 2.07, 3.4], "O100": [-3.31, -3.39, 0.12], "O220": [2.39, -2.83, 4.12], "Al120": [4.28, 0.18, 3.59], "Al229": [4.65, -2.65, 3.52], "Al123": [2.91, -4.47, 5.3]}}, "run_times": ["r²SCAN relaxation in our DFT code (242 atoms): 102 s on 16 vCPUs (AMD EPYC).", "r²SCAN single point with a search for lower states in our DFT code (242 atoms): 150 s on 16 vCPUs (AMD EPYC).", "sketches of the reaction's routes from a model of springs: 3 s on 2 vCPUs (Intel Xeon).", "searches for saddles and their ends with a learned potential, and not DFT (242 atoms): 51 s on one shared H100.", "r²SCAN single point in our DFT code, 4 runs (242 atoms): 59 to 160 s each on 16 vCPUs (AMD EPYC, Intel Xeon).", "r²SCAN relaxation of a reaction's end in our DFT code, 6 runs (242 atoms): 129 to 456 s each on 16 vCPUs (AMD EPYC, Intel Xeon, Intel Xeon 6975P-C).", "r²SCAN elastic band in our DFT code (242 atoms): 1,253 s on 32 vCPUs (Intel Xeon).", "r²SCAN elastic band in our DFT code (242 atoms): 61 s on one H100.", "r²SCAN single point with a search for lower states in our DFT code, 4 runs (242 atoms): 13 to 24 s each on one H100.", "HSE06 relaxation in our DFT code (242 atoms): 231 s on 32 vCPUs (AMD EPYC).", "HSE06 single point with a search for lower states in our DFT code, 5 runs (242 atoms): 46 to 62 s each on one H100.", "HSE06 relaxation of a reaction's end in our DFT code, 2 runs (242 atoms): 16 to 25 s each on one H100.", "HSE06 elastic band in our DFT code (242 atoms): 226 s on one H100.", "HISS single point with a search for lower states in our DFT code, 4 runs (242 atoms): 59 to 77 s each on one H100.", "HISS single point with a search for lower states in our DFT code (242 atoms): 83 s on one H200.", "r²SCAN displacements of hydrogen in our DFT code, 3 runs (242 atoms): 281 to 663 s each on 16 vCPUs (AMD EPYC, AMD EPYC 9755, Intel Xeon)."]}